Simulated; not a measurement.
{"subject": "Diffusion of Zr in place of Si, with one Si vacancy, along the (131) twin boundary of TiSi2 (C54)", "series": ["Vacancies, alone or with a guest, diffusing along the (131) twin boundary of TiSi2 (C54), in which the moving element changes", "Diffusion of Zr in place of Si, with one Si vacancy, along grain boundaries of TiSi2 (C54), in which the boundary changes"], "method": "Plane-wave PAW r²SCAN, at a cutoff of 360 eV, with no spin–orbit coupling, zero-point energy, tunnelling or entropy. The periodic cell has 144 sites and one defect, 8.3 Å from its images. Its size is fixed, as are the atoms at its second boundary, 13.7 Å away. The perfect crystal's cell has 96 sites, and meshes that are about as dense. A learned potential proposed the defect's forms and the hops between them, some of several atoms at once, within about 4.5 Å of the boundary. An optimiser of ours then relaxed on r²SCAN's forces the forms that might be lowest, and the forms and saddles of the lowest routes, aiming at 0.03 eV/Å, on 5 k-points and with a Gaussian smearing of 0.25 eV. Those runs had no spin. It passed by those of the host's hops that the potential, corrected by the case's DFT results, put about 0.3 eV or more under their route's top. Hops in which atoms pass from site to site in a ring round the cell, or that take an antisite about half its width from the rest of the defect, were left out. Each relaxed hop was traced from end to end, in steps that move no atom by more than about 1 Å, so a short one may have no points but its ends and its top. No frequencies were calculated. Each energy is a single point on 27 k-points, with a search for lower electronic states, extrapolated from a smearing of 0.15 eV. There the program solves a few k-points and interpolates to the rest, and the search's trials take a coarser mesh. The other methods are such single points on r²SCAN's deciding structures, on 27 k-points, scaled to their own volume of TiSi2: PBEsol (330 eV, lengths × 0.996) and RPBE (330 eV, lengths × 1.0114). Lengths, charges and moments are r²SCAN's. A route is a chain of hops that carries Zr on without end, at least partly along the named direction, and its migration barrier is its highest point over that defect's lowest form. A guest and its vacancy or extra atom travel together, within about half the cell's width, so routes on which they part are left out. Of the host's atoms only Si was sent from site to site, so forms and routes with antisites weren't sought, though any that turned up count. They could raise or lower the barrier. Each migration barrier counts from the lowest state in its own cell, so where the boundary binds the mover it can have a higher one than the crystal and still carry more.", "known_errors": "In random cases without a gap, a second search, twice as hard and on another potential, changed the easiest direction's value by 0.03 eV on average (2% of the mean value), and by over 0.1 eV in 4 of 32, and the other direction's by 0.02 eV on average (1% of the mean value), and by over 0.1 eV in 3 of 32. In tests, mostly of metals' grain boundaries, a new search in a cell of about twice the area changed the easiest direction's value by 0.15 eV on average (8% of the mean value), and by over 0.1 eV in 7 of 12, and the other direction's by 0.13 eV on average (6% of the mean value), and by over 0.1 eV in 3 of 11. One ordered boundary or interface at 0 K isn't a real one, which is more disordered and has many routes. ", "lab_check": "Too few measurements could be compared to pass or fail our migration barriers in conducting compounds. The mean error of r²SCAN was 1.56 eV for 3 loosely measured activation energies of guests in films of TiN (205% of their size, with all of ours too high). Such measurements disagree widely, and a film may have open gaps between its grains.", "clean_boundary": {"method": "r²SCAN", "crystal": "C54", "disorientation_deg": 66.71, "energy_J_m2": 0.543, "excess_volume_A": -0.03, "work_of_separation_J_m2": 3.09, "roomiest_hole_radius_A": 1.89, "roomiest_hole_radius_in_the_bulk_A": 1.74, "repeat_in_coincidence_cells": 1, "found_by": "A search of 1,175 trials on interatomic potentials, ranked by the learned PET-MAD, varied the grains' slide, the boundary's number of atoms and its repeat, at the crystal's composition. r²SCAN relaxed the lowest candidates, and this is the lowest of those that ended soundly, or the simplest that ties with it."}, "in_the_perfect_crystal": [{"defect": "Zr in place of Si, with one Si vacancy", "searched": {"PET-MAD": {"starts": 48, "forms": 29, "paths": 137}, "r²SCAN": {"forms": 11, "paths": 11, "further_tops_looked_at": 14}}, "forms": [{"form": "A", "Zr": {"neighbours_A": {"Ti": [2.56, 2.59, 3.07, 3.1, 3.15], "Si": [2.69, 2.73, 2.78, 2.82, 3.09, 3.17]}, "next_atom_beyond_those_A": 3.42, "Voronoi_volume_A3": 18.0, "from_the_nearest_Si_site_A": 0.8, "Bader_charge_e": 0.98}, "emptiest_Si_site_before_it_was_emptied": {"neighbours_A": {"Si": [2.52, 2.52, 2.67, 2.79, 2.79, 3.19, 3.19, 3.19, 3.19], "Ti": [2.55, 2.55, 2.74, 2.74, 2.78]}, "next_atom_beyond_those_A": 4.18, "Voronoi_volume_A3": 13.9}, "nearest_atom_to_that_site_now_A": 1.72, "Zr_to_that_A": 1.72, "over_the_lowest_form_eV": {"r²SCAN": 0.0}}, {"form": "B", "Zr": {"neighbours_A": {"Ti": [2.68, 2.69, 2.83, 2.85, 2.87], "Si": [2.69, 2.7, 2.78, 2.8, 2.8, 3.07, 3.09, 3.15, 3.15]}, "next_atom_beyond_those_A": 4.2, "Voronoi_volume_A3": 15.3, "from_the_nearest_Si_site_A": 0.05, "Bader_charge_e": 1.02}, "emptiest_Si_site_before_it_was_emptied": {"neighbours_A": {"Si": [2.52, 2.52, 2.67, 2.79, 2.79, 3.19, 3.19, 3.19, 3.19], "Ti": [2.55, 2.55, 2.74, 2.74, 2.78]}, "next_atom_beyond_those_A": 4.18, "Voronoi_volume_A3": 13.9}, "nearest_atom_to_that_site_now_A": 2.52, "Zr_to_that_A": 6.33, "over_the_lowest_form_eV": {"r²SCAN": 1.21}}, {"form": "C", "Zr": {"neighbours_A": {"Ti": [2.67, 2.68, 2.83, 2.84, 2.86], "Si": [2.69, 2.7, 2.79, 2.79, 2.8, 3.07, 3.09, 3.16, 3.17]}, "next_atom_beyond_those_A": 4.19, "Voronoi_volume_A3": 15.3, "from_the_nearest_Si_site_A": 0.05, "Bader_charge_e": 1.0}, "emptiest_Si_site_before_it_was_emptied": {"neighbours_A": {"Si": [2.52, 2.52, 2.67, 2.79, 2.79, 3.19, 3.19, 3.19, 3.19], "Ti": [2.55, 2.55, 2.74, 2.74, 2.78]}, "next_atom_beyond_those_A": 4.18, "Voronoi_volume_A3": 13.9}, "nearest_atom_to_that_site_now_A": 2.5, "Zr_to_that_A": 6.69, "over_the_lowest_form_eV": {"r²SCAN": 1.29}}], "main_hops": [{"hop": 1, "between_forms": ["one that isn't listed", "one that isn't listed"], "atoms_that_move_A": [["Si", 2.72], ["Si", 1.41], ["Zr", 0.96]], "Zr_at_the_top": {"neighbours_A": {"Ti": [2.57, 2.62, 3.04, 3.09, 3.12], "Si": [2.71, 2.73, 2.75, 2.85, 2.87, 3.02, 3.11]}, "next_atom_beyond_those_A": 3.36, "Voronoi_volume_A3": 16.4, "Bader_charge_e": 1.01}, "top_over_the_lowest_form_eV": {"r²SCAN": 1.58}}, {"hop": 2, "between_forms": ["C", "one that isn't listed"], "atoms_that_move_A": [["Si", 2.64]], "Si_at_the_top": {"neighbours_A": {"Si": [2.3, 2.44], "Ti": [2.51, 2.51, 2.57, 2.66]}, "next_atom_beyond_those_A": 3.28, "Voronoi_volume_A3": 16.7, "Bader_charge_e": -0.73}, "top_over_the_lowest_form_eV": {"r²SCAN": 1.63}}, {"hop": 3, "between_forms": ["B", "C"], "atoms_that_move_A": [["Si", 2.61]], "Si_at_the_top": {"neighbours_A": {"Si": [2.3, 2.4], "Ti": [2.5, 2.53, 2.55, 2.74]}, "next_atom_beyond_those_A": 3.14, "Voronoi_volume_A3": 16.8, "Bader_charge_e": -0.72}, "top_over_its_two_ends_eV": {"r²SCAN": [0.44, 0.36]}, "top_over_the_lowest_form_eV": {"r²SCAN": 1.65}}], "lowest_route_in_any_direction": {"hops_in_a_repeat": 20, "repeat_A": 4.88, "highest_hop": 3, "migration_barrier_eV": {"r²SCAN": 1.65, "PBEsol": 1.85, "RPBE": 1.58}}}], "at_the_boundary": [{"defect": "Zr in place of Si, with one Si vacancy", "searched": {"PET-MAD": {"starts": 292, "forms": 252, "paths": 350}, "r²SCAN": {"forms": 36, "paths": 26, "further_tops_looked_at": 11}}, "forms": [{"form": "A", "Zr": {"height_A": 0.51, "neighbours_A": {"Si": [2.59, 2.71, 2.78, 2.8, 2.88, 3.08, 3.2], "Ti": [2.76, 2.88, 3.23]}, "next_atom_beyond_those_A": 3.33, "Voronoi_volume_A3": 18.0, "from_the_nearest_Si_site_A": 1.27, "Bader_charge_e": 1.25}, "emptiest_Si_site_before_it_was_emptied": {"height_A": 0.45, "neighbours_A": {"Si": [2.45, 2.54, 2.56, 2.61, 2.94, 2.98], "Ti": [2.57, 2.67, 2.69, 2.73]}, "next_atom_beyond_those_A": 3.15, "Voronoi_volume_A3": 14.1}, "nearest_atom_to_that_site_now_A": 1.32, "Zr_to_that_A": 1.32, "over_the_lowest_form_eV": {"r²SCAN": 0.0}}, {"form": "B", "Zr": {"height_A": 0.67, "neighbours_A": {"Si": [2.69, 2.71, 2.74, 2.81, 2.98, 3.0, 3.05, 3.1], "Ti": [2.75, 2.8, 3.07, 3.28]}, "next_atom_beyond_those_A": 3.55, "Voronoi_volume_A3": 18.1, "from_the_nearest_Si_site_A": 0.81, "Bader_charge_e": 1.18}, "emptiest_Si_site_before_it_was_emptied": {"height_A": 0.45, "neighbours_A": {"Si": [2.45, 2.54, 2.56, 2.61, 2.94, 2.98], "Ti": [2.57, 2.67, 2.69, 2.73]}, "next_atom_beyond_those_A": 3.15, "Voronoi_volume_A3": 14.1}, "nearest_atom_to_that_site_now_A": 1.68, "Zr_to_that_A": 1.68, "over_the_lowest_form_eV": {"r²SCAN": 0.99}}, {"form": "C", "Zr": {"height_A": 0.85, "neighbours_A": {"Si": [2.54, 2.62, 2.71, 2.73, 2.92, 2.95, 3.11], "Ti": [2.71, 2.75, 2.9, 3.02, 3.22]}, "next_atom_beyond_those_A": 3.28, "Voronoi_volume_A3": 16.0, "from_the_nearest_Si_site_A": 0.39, "Bader_charge_e": 1.09}, "emptiest_Si_site_before_it_was_emptied": {"height_A": 1.54, "neighbours_A": {"Si": [2.42, 2.61, 2.92, 2.94, 2.96], "Ti": [2.49, 2.51, 2.57, 2.62, 2.69]}, "next_atom_beyond_those_A": 3.13, "Voronoi_volume_A3": 14.0}, "nearest_atom_to_that_site_now_A": 2.07, "Zr_to_that_A": 3.37, "over_the_lowest_form_eV": {"r²SCAN": 1.55}}, {"form": "D", "Zr": {"height_A": 0.87, "neighbours_A": {"Si": [2.55, 2.64, 2.7, 2.76, 2.91, 2.95, 3.22], "Ti": [2.69, 2.72, 2.88, 3.04]}, "next_atom_beyond_those_A": 3.25, "Voronoi_volume_A3": 16.2, "from_the_nearest_Si_site_A": 0.37, "Bader_charge_e": 1.04}, "emptiest_Si_site_before_it_was_emptied": {"height_A": 0.4, "neighbours_A": {"Si": [2.51, 2.68, 2.72, 2.98, 3.13], "Ti": [2.52, 2.59, 2.6, 2.62, 2.71, 2.74]}, "next_atom_beyond_those_A": 3.17, "Voronoi_volume_A3": 14.1}, "nearest_atom_to_that_site_now_A": 2.4, "Zr_to_that_A": 3.28, "over_the_lowest_form_eV": {"r²SCAN": 1.67}}, {"form": "E", "Zr": {"height_A": 1.96, "neighbours_A": {"Ti": [2.64, 2.69, 2.78, 2.83, 2.99], "Si": [2.64, 2.68, 2.79, 2.8, 2.81, 2.97, 3.04, 3.26]}, "next_atom_beyond_those_A": 3.58, "Voronoi_volume_A3": 15.4, "from_the_nearest_Si_site_A": 0.32, "Bader_charge_e": 1.0}, "emptiest_Si_site_before_it_was_emptied": {"height_A": 1.54, "neighbours_A": {"Si": [2.42, 2.61, 2.92, 2.94, 2.96], "Ti": [2.49, 2.51, 2.57, 2.62, 2.69]}, "next_atom_beyond_those_A": 3.13, "Voronoi_volume_A3": 14.0}, "nearest_atom_to_that_site_now_A": 1.96, "Zr_to_that_A": 4.33, "over_the_lowest_form_eV": {"r²SCAN": 2.06}}, {"form": "F", "Zr": {"height_A": 0.87, "neighbours_A": {"Si": [2.57, 2.65, 2.76, 2.78, 2.92, 2.95, 3.02, 3.08, 3.34], "Ti": [2.64, 2.82, 2.94, 3.0, 3.29]}, "next_atom_beyond_those_A": 3.82, "Voronoi_volume_A3": 15.8, "from_the_nearest_Si_site_A": 0.32, "Bader_charge_e": 1.12}, "emptiest_Si_site_before_it_was_emptied": {"height_A": 1.88, "neighbours_A": {"Si": [2.42, 2.5, 2.68, 2.76, 2.77, 3.02], "Ti": [2.5, 2.54, 2.7, 2.75, 2.81]}, "next_atom_beyond_those_A": 3.23, "Voronoi_volume_A3": 13.6}, "nearest_atom_to_that_site_now_A": 2.43, "Zr_to_that_A": 4.82, "over_the_lowest_form_eV": {"r²SCAN": 2.19}}, {"form": "G", "Zr": {"height_A": 1.86, "neighbours_A": {"Ti": [2.53, 2.64, 2.76, 2.8, 3.03], "Si": [2.65, 2.7, 2.8, 2.82, 2.85, 3.23]}, "next_atom_beyond_those_A": 3.31, "Voronoi_volume_A3": 16.3, "from_the_nearest_Si_site_A": 0.18, "Bader_charge_e": 0.73}, "emptiest_Si_site_before_it_was_emptied": {"height_A": 1.75, "neighbours_A": {"Si": [2.44, 2.5, 2.56, 2.76, 2.84], "Ti": [2.55, 2.57, 2.66, 2.7, 2.9]}, "next_atom_beyond_those_A": 3.24, "Voronoi_volume_A3": 13.8}, "nearest_atom_to_that_site_now_A": 2.43, "Zr_to_that_A": 2.59, "over_the_lowest_form_eV": {"r²SCAN": 3.17}}], "main_hops": [{"hop": 1, "between_forms": ["C", "B"], "atoms_that_move_A": [["Si", 2.8], ["Zr", 1.16]], "Zr_at_the_top": {"height_A": 0.91, "neighbours_A": {"Si": [2.52, 2.58, 2.66, 2.69, 2.89, 2.89, 3.19, 3.2], "Ti": [2.71, 2.75, 2.84, 3.09, 3.2]}, "next_atom_beyond_those_A": 3.54, "Voronoi_volume_A3": 15.6, "Bader_charge_e": 1.09}, "top_over_its_two_ends_eV": {"r²SCAN": [0.59, 1.15]}, "top_over_the_lowest_form_eV": {"r²SCAN": 2.14}}, {"hop": 2, "between_forms": ["D", "F"], "atoms_that_move_A": [["Si", 2.26]], "Si_at_the_top": {"height_A": 0.61, "neighbours_A": {"Si": [2.37], "Ti": [2.49, 2.49, 2.51, 2.53]}, "next_atom_beyond_those_A": 2.97, "Voronoi_volume_A3": 17.7, "Bader_charge_e": -0.88}, "top_over_its_two_ends_eV": {"r²SCAN": [0.7, 0.18]}, "top_over_the_lowest_form_eV": {"r²SCAN": 2.37}}, {"hop": 3, "between_forms": ["G", "E"], "atoms_that_move_A": [["Zr", 2.36], ["Si", 2.18]], "Zr_at_the_top": {"height_A": 1.87, "neighbours_A": {"Ti": [2.5, 2.57, 2.62], "Si": [2.61, 2.63]}, "next_atom_beyond_those_A": 2.91, "Voronoi_volume_A3": 17.5, "Bader_charge_e": 0.8}, "top_over_its_two_ends_eV": {"r²SCAN": [0.49, 1.6]}, "top_over_the_lowest_form_eV": {"r²SCAN": 3.66}}], "lowest_route_along_[10-1]": {"highest_hop": 2, "migration_barrier_eV": {"r²SCAN": 2.37, "PBEsol": 2.4, "RPBE": 2.16}}, "lowest_route_along_the_normal_to_[10-1]": {"hops_in_a_repeat": 17, "repeat_A": {"[10-1]": 1.38, "normal to [10-1]": 7.48}, "highest_hop": 3, "migration_barrier_eV": {"r²SCAN": 3.66, "PBEsol": 3.42, "RPBE": 3.36}}}], "result": {"in the perfect crystal": {"migration_barrier_eV": {"r²SCAN": 1.65, "PBEsol": 1.85, "RPBE": 1.58}}, "along [10-1]": {"migration_barrier_eV": {"r²SCAN": 2.37, "PBEsol": 2.4, "RPBE": 2.16}}, "along the normal to [10-1]": {"migration_barrier_eV": {"r²SCAN": 3.66, "PBEsol": 3.42, "RPBE": 3.36}}, "segregation_energy_eV_negative_if_bound": {"r²SCAN": -2.21, "PBEsol": -2.08, "RPBE": -1.99}, "easiest_top_over_the_lowest_state_in_the_perfect_crystal_eV": {"r²SCAN": 0.16, "PBEsol": 0.32, "RPBE": 0.17}, "easiest_direction_less_the_perfect_crystal_eV": {"r²SCAN": 0.72, "PBEsol": 0.55, "RPBE": 0.58}, "agreement": "The methods agree on the sign. In r²SCAN, PBEsol and RPBE the migration barrier is higher along the boundary. They span 0.17 eV, or 24% of the largest.", "with_the_segregation_energy_counted": {"about": "That difference plus the segregation energy is the change in the activation energy of the flux that this defect carries, while it's dilute and in equilibrium with the perfect crystal. A strongly bound one soon fills its sites, and then gains less. Another defect may carry more.", "easiest_direction_less_the_perfect_crystal_eV": {"r²SCAN": -1.48, "PBEsol": -1.53, "RPBE": -1.41}, "agreement": "The methods agree on the sign. In r²SCAN, PBEsol and RPBE that flux has a lower activation energy along the boundary. They span 0.12 eV, or 8% of the largest."}, "log10_rates": {"about": "The common logarithm of (kT/h) exp(−E/kT), per second, with that migration barrier as E. The prefactor is assumed, and entropies and correlation are left out, so it may be off by a few powers of ten. It's for a defect that is already there.", "at_100_C": {"easiest direction": {"r²SCAN": -19.1, "PBEsol": -19.5, "RPBE": -16.3, "spread": 3.2}, "perfect crystal": {"r²SCAN": -9.4, "PBEsol": -12.1, "RPBE": -8.4, "spread": 3.7}}, "at_400_C": {"easiest direction": {"r²SCAN": -4.6, "PBEsol": -4.8, "RPBE": -3.0, "spread": 1.8}, "perfect crystal": {"r²SCAN": 0.8, "PBEsol": -0.7, "RPBE": 1.3, "spread": 2.0}}}}, "structures": {"of": "Zr in place of Si, with one Si vacancy, at the boundary, relaxed in r²SCAN", "cell_A": [[6.2638, 7.4844, 0.0], [-3.5063, 7.4844, 0.0], [0.0, 0.0, 27.4326]], "boundary_at_z_A": 13.72, "symbols": "Ti Ti Ti Ti Ti Ti Ti Ti Si Si Si Si Si Si Si Si Si Si Si Si Si Si Si Si Ti Ti Ti Ti Ti Ti Ti Ti Ti Ti Ti Ti Ti Ti Ti Ti Ti Ti Ti Ti Ti Ti Ti Ti Ti Ti Ti Ti Ti Ti Ti Ti Ti Ti Ti Ti Ti Ti Ti Ti Si Si Si Si Si Si Si Si Si Si Si Si Si Si Si Si Si Si Si Si Si Si Si Si Si Si Si Si Si Si Si Si Si Si Si Si Si Si Si Si Si Si Si Si Si Si Si Si Si Si Si Si Si Si Si Si Si Si Si Si Si Si Si Si Si Si Si Si Si Si Si Si Si Si Si Si Si Si Zr", "lowest_form_A": [[1.4, 2.96, 0.41], [2.74, 5.87, 0.96], [4.99, 6.91, 25.63], [3.79, 4.06, 26.09], [2.78, 10.45, 0.41], [4.12, 13.36, 0.96], [6.37, 14.4, 25.63], [5.17, 11.55, 26.09], [5.22, 5.35, 0.4], [2.6, 0.58, 0.45], [0.2, 0.77, 0.92], [3.83, 3.39, 1.12], [1.33, 4.38, 25.55], [2.51, 1.89, 25.68], [2.54, 6.44, 25.9], [4.92, 1.69, 26.01], [6.6, 12.84, 0.4], [3.98, 8.06, 0.45], [1.58, 8.26, 0.92], [5.21, 10.88, 1.12], [2.71, 11.86, 25.55], [3.89, 9.37, 25.68], [3.92, 13.92, 25.9], [6.3, 9.17, 26.01], [5.13, 6.96, 2.62], [5.03, 2.37, 3.23], [2.58, 3.5, 4.97], [3.85, 6.37, 5.52], [0.04, 0.01, 7.25], [1.3, 2.86, 7.8], [3.74, 4.02, 9.54], [5.01, 6.87, 10.13], [1.24, 0.54, 11.94], [2.46, 3.44, 12.41], [4.84, 4.36, 14.13], [3.53, 1.68, 14.72], [1.15, 0.5, 16.28], [1.27, 5.14, 16.99], [3.68, 4.01, 18.7], [2.42, 1.11, 19.28], [6.23, 7.48, 20.99], [4.96, 4.6, 21.57], [2.51, 3.46, 23.26], [1.23, 0.61, 23.87], [6.5, 14.45, 2.62], [6.4, 9.85, 3.22], [3.96, 10.99, 4.98], [5.23, 13.86, 5.53], [1.42, 7.49, 7.24], [2.68, 10.37, 7.8], [5.12, 11.5, 9.51], [6.38, 14.35, 10.1], [2.62, 8.03, 11.71], [3.83, 10.88, 12.38], [6.25, 11.94, 14.08], [4.9, 9.08, 14.73], [2.57, 8.08, 16.57], [2.66, 12.62, 16.93], [5.08, 11.49, 18.72], [3.8, 8.62, 19.26], [7.6, 14.96, 21.0], [6.34, 12.09, 21.55], [3.89, 10.95, 23.25], [2.61, 8.09, 23.87], [2.58, 1.94, 2.66], [1.44, 4.5, 2.72], [3.88, 4.82, 3.23], [2.68, 7.36, 3.29], [1.41, 5.98, 4.95], [3.76, 1.02, 5.0], [1.31, 1.35, 5.49], [5.03, 3.89, 5.56], [3.75, 2.48, 7.2], [2.58, 5.0, 7.27], [5.01, 5.36, 7.8], [2.48, 0.4, 7.86], [2.58, 6.47, 9.48], [4.9, 1.53, 9.52], [2.45, 1.88, 10.08], [1.3, 4.37, 10.08], [4.92, 3.01, 11.82], [3.76, 5.59, 11.93], [3.72, 0.93, 12.25], [1.21, 5.75, 12.09], [1.02, 2.11, 14.12], [5.54, 6.68, 14.72], [2.39, 4.02, 14.92], [3.74, 5.61, 16.42], [4.85, 2.99, 16.51], [2.39, 2.64, 16.98], [3.63, 0.11, 16.92], [4.84, 1.52, 18.72], [2.52, 6.47, 18.79], [4.97, 6.12, 19.25], [1.25, 3.61, 19.3], [2.52, 5.0, 20.95], [3.68, 2.46, 21.03], [1.24, 2.12, 21.53], [3.79, 7.08, 21.59], [3.67, 0.99, 23.26], [1.36, 5.95, 23.29], [3.81, 5.59, 23.78], [4.95, 3.08, 23.84], [3.95, 9.42, 2.66], [2.82, 11.98, 2.72], [5.26, 12.31, 3.22], [4.06, 14.84, 3.28], [2.79, 13.46, 4.96], [5.14, 8.51, 5.0], [2.7, 8.84, 5.49], [6.41, 11.37, 5.56], [5.13, 9.97, 7.2], [3.96, 12.51, 7.28], [6.4, 12.84, 7.78], [3.85, 7.89, 7.84], [3.94, 13.97, 9.52], [6.29, 9.0, 9.56], [3.85, 9.38, 10.02], [2.68, 11.89, 10.15], [6.28, 10.52, 11.82], [5.04, 13.08, 11.98], [5.04, 8.46, 12.24], [2.67, 13.27, 12.38], [2.46, 9.43, 14.11], [5.57, 14.33, 14.18], [3.8, 11.52, 14.83], [5.09, 13.04, 16.29], [6.22, 10.5, 16.44], [3.81, 10.19, 16.98], [5.01, 7.66, 17.07], [6.26, 9.01, 18.72], [3.9, 13.96, 18.7], [6.34, 13.64, 19.23], [2.62, 11.1, 19.3], [3.9, 12.49, 20.94], [5.06, 9.95, 21.03], [2.62, 9.6, 21.52], [5.16, 14.56, 21.59], [5.05, 8.47, 23.25], [2.74, 13.44, 23.28], [5.19, 13.08, 23.78], [6.32, 10.56, 23.84], [2.37, 6.63, 14.22]], "top_of_the_easiest_route_A": [[1.4, 2.96, 0.41], [2.74, 5.87, 0.96], [4.99, 6.91, 25.63], [3.79, 4.06, 26.09], [2.78, 10.45, 0.41], [4.12, 13.36, 0.96], [6.37, 14.4, 25.63], [5.17, 11.55, 26.09], [5.22, 5.35, 0.4], [2.6, 0.58, 0.45], [0.2, 0.77, 0.92], [3.83, 3.39, 1.12], [1.33, 4.38, 25.55], [2.51, 1.89, 25.68], [2.54, 6.44, 25.9], [4.92, 1.69, 26.01], [6.6, 12.84, 0.4], [3.98, 8.06, 0.45], [1.58, 8.26, 0.92], [5.21, 10.88, 1.12], [2.71, 11.86, 25.55], [3.89, 9.37, 25.68], [3.92, 13.92, 25.9], [6.3, 9.17, 26.01], [5.13, 6.96, 2.61], [5.03, 2.36, 3.22], [2.59, 3.49, 4.97], [3.85, 6.36, 5.51], [0.04, 0.0, 7.24], [1.3, 2.87, 7.82], [3.75, 3.98, 9.47], [5.01, 6.85, 10.08], [1.26, 0.42, 11.84], [2.44, 3.38, 12.32], [4.75, 4.4, 14.03], [3.53, 1.72, 14.75], [1.21, 0.61, 16.5], [1.22, 5.18, 16.94], [3.69, 4.01, 18.72], [2.42, 1.15, 19.26], [6.22, 7.49, 21.01], [4.96, 4.6, 21.57], [2.51, 3.47, 23.25], [1.23, 0.61, 23.87], [6.51, 14.44, 2.61], [6.41, 9.85, 3.22], [3.97, 10.98, 4.97], [5.23, 13.84, 5.51], [1.42, 7.49, 7.23], [2.69, 10.34, 7.8], [5.12, 11.48, 9.47], [6.38, 14.34, 10.14], [2.58, 7.98, 11.8], [3.83, 10.87, 12.44], [6.14, 12.09, 14.18], [4.8, 9.15, 14.76], [2.55, 8.01, 16.38], [2.61, 12.57, 17.1], [5.06, 11.5, 18.71], [3.8, 8.6, 19.28], [7.6, 14.96, 21.0], [6.34, 12.1, 21.56], [3.89, 10.96, 23.26], [2.61, 8.09, 23.88], [2.58, 1.94, 2.66], [1.44, 4.49, 2.72], [3.88, 4.82, 3.22], [2.68, 7.35, 3.28], [1.41, 5.97, 4.94], [3.76, 1.01, 4.99], [1.32, 1.35, 5.5], [5.03, 3.88, 5.54], [3.75, 2.47, 7.19], [2.58, 5.01, 7.26], [5.02, 5.35, 7.76], [2.48, 0.39, 7.84], [2.56, 6.44, 9.48], [4.92, 1.49, 9.53], [2.44, 1.85, 10.06], [1.31, 4.38, 10.11], [4.92, 3.03, 11.76], [3.69, 5.53, 11.85], [3.67, 1.02, 12.21], [1.28, 5.72, 12.27], [3.65, 6.91, 14.07], [2.33, 4.07, 14.82], [3.72, 5.52, 16.29], [4.83, 2.99, 16.49], [2.4, 2.73, 16.94], [3.63, 0.18, 17.04], [4.87, 1.53, 18.72], [2.51, 6.47, 18.74], [4.95, 6.16, 19.25], [1.23, 3.63, 19.3], [2.51, 5.01, 20.94], [3.68, 2.47, 21.04], [1.24, 2.13, 21.52], [3.78, 7.08, 21.6], [3.67, 0.99, 23.26], [1.36, 5.96, 23.29], [3.81, 5.6, 23.78], [4.94, 3.08, 23.85], [3.96, 9.42, 2.66], [2.82, 11.97, 2.72], [5.26, 12.3, 3.22], [4.06, 14.84, 3.28], [2.79, 13.46, 4.94], [5.15, 8.5, 4.99], [2.7, 8.83, 5.49], [6.41, 11.36, 5.55], [5.13, 9.95, 7.2], [3.96, 12.49, 7.25], [6.4, 12.85, 7.78], [3.86, 7.88, 7.85], [3.96, 13.94, 9.48], [6.29, 9.01, 9.58], [3.88, 9.37, 10.1], [2.68, 11.84, 10.05], [6.55, 9.88, 13.1], [5.15, 12.91, 11.85], [5.05, 8.22, 12.32], [2.62, 13.19, 12.1], [2.37, 9.46, 14.07], [5.27, 14.55, 14.09], [7.52, 14.22, 14.64], [3.7, 11.48, 14.94], [5.01, 13.12, 16.37], [6.22, 10.49, 16.43], [3.78, 10.14, 17.0], [5.02, 7.58, 17.0], [6.23, 9.03, 18.7], [3.9, 13.97, 18.8], [6.34, 13.64, 19.24], [2.62, 11.09, 19.35], [3.89, 12.5, 20.97], [5.05, 9.96, 21.03], [2.62, 9.6, 21.55], [5.16, 14.58, 21.59], [5.04, 8.48, 23.26], [2.74, 13.44, 23.3], [5.19, 13.08, 23.78], [6.33, 10.56, 23.84], [6.32, 6.56, 14.62]]}, "run_times": ["search for forms and paths on the learned potential PET-MAD (143 atoms): 1,977 s on 16 vCPUs (AMD EPYC).", "r²SCAN relaxations of forms, paths and saddles in the DFT code, 15 runs (143 atoms): 33 to 146 s each on one H100.", "force constants on the learned potential PET-MAD, from which DFT's optimiser starts, 12 runs (143 atoms): 64 to 315 s each on 8 vCPUs (AMD EPYC, Intel Xeon).", "search for forms and paths on the learned potential PET-MAD, 20 runs (95 to 143 atoms): 3 to 531 s each on 8 vCPUs (AMD EPYC, Intel Xeon).", "r²SCAN single point, with a search for lower electronic states, in the DFT code, 10 runs (143 atoms): 31 to 43 s each on one H100.", "PBEsol stresses of the perfect crystal, for its lattice, in the DFT code (6 atoms): 76 s on 16 vCPUs (AMD EPYC).", "PBEsol single point, with a search for lower electronic states, in the DFT code, 3 runs (143 atoms): 18 to 24 s each on one H100.", "RPBE stresses of the perfect crystal, for its lattice, in the DFT code (6 atoms): 59 s on 16 vCPUs (AMD EPYC).", "RPBE single point, with a search for lower electronic states, in the DFT code, 3 runs (143 atoms): 22 to 28 s each on one H100.", "r²SCAN single point, with a search for lower electronic states, in the DFT code (144 atoms): 28 s on one H200.", "PBEsol single point, with a search for lower electronic states, in the DFT code (144 atoms): 19 s on one H200.", "RPBE single point, with a search for lower electronic states, in the DFT code (144 atoms): 22 s on one H200.", "r²SCAN relaxations of forms, paths and saddles in the DFT code, 24 runs (95 atoms): 68 to 678 s each on 8 vCPUs (AMD EPYC 9755).", "r²SCAN single point, with a search for lower electronic states, in the DFT code, 7 runs (95 to 96 atoms): 278 to 566 s each on 8 vCPUs (AMD EPYC, AMD EPYC 9755).", "PBEsol single point, with a search for lower electronic states, in the DFT code, 4 runs (95 to 96 atoms): 115 to 285 s each on 8 vCPUs (AMD EPYC, AMD EPYC 9755).", "RPBE single point, with a search for lower electronic states, in the DFT code, 4 runs (95 to 96 atoms): 99 to 201 s each on 8 vCPUs (AMD EPYC, AMD EPYC 9755)."]}